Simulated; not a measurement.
{"formula": "VRh2Cu", "space_group": "P4/mmm", "property": "relaxed structure and formation energy", "method": {"name": "r²SCAN", "program": "dft", "known_error": "On magnetic metals in our tests, it missed measured formation enthalpies by 0.08 eV per atom and volumes by 2% on average. Its competing phases and elements may have used any of our builds. Put on one zero, their energies agreed within 0.13 meV per atom in nine of ten, but about one magnetic run in fifty ended in another state."}, "notes": ["A learned potential took the relaxation's first steps, and DFT finished it. No distortion of lower symmetry was looked for, except any that an order of spins or orbitals brings, so the crystal may be unstable against one.", "The hull is built from a list of measured and predicted phases of these elements, in the same method. Most of those were relaxed by a learned potential and then loosely by DFT, which in a few left the potential's cell as it was.", "In our tests the cohesive energies of 22 transition metals missed by 0.4 eV per atom on average, and a compound carries its elements' errors in proportion.", "The states at the Fermi level are averaged over about 0.1 eV.", "The formation energy is relative to bcc V, fcc Rh and fcc Cu."], "caution": "Some of these results are doubtful; see the notes after them.", "values": {"formation_energy_eV_per_atom": -0.282, "energy_above_hull_meV_per_atom": 51, "cohesive_energy_eV_per_atom": 5.14, "band_gap_eV": 0.0, "states_at_fermi_level_per_eV_per_atom": 0.5, "unenhanced_sommerfeld_coefficient_mJ_per_K2_per_mol_of_atoms": 1.19, "density_g_per_cm3": 10.26, "volume_Å3_per_atom": 12.96, "magnetic_order": "ferromagnetic", "kind_of_order_is_decided_in_this_method": false, "net_moment_μB_per_formula_unit": 0.28, "dimensions_of_bonding": 3, "is_polar": false, "nearest_neighbours_Å": {"Rh–Cu": 2.59, "V–Rh": 2.59}, "neighbours": {"V": "8 Rh at 2.59 Å and 4 Cu at 2.75 Å [cuboctahedron]", "Rh": "4 V at 2.59 Å, 4 Cu at 2.59 Å and 4 Rh at 2.75 Å [cuboctahedron]", "Cu": "8 Rh at 2.59 Å and 4 V at 2.75 Å [cuboctahedron]"}, "shortest_distances_of_other_pairs_Å": {"V–V": 3.43, "Cu–Cu": 3.43}, "lowest_mixture_of_other_formulas": [{"formula": "VRh3", "space_group": "P6_3/mmc", "share_of_atoms": 0.5, "formation_energy_eV_per_atom": -0.424, "structure_is_from": "the Materials Project"}, {"formula": "VRh", "space_group": "Cmmm", "share_of_atoms": 0.25, "formation_energy_eV_per_atom": -0.442, "structure_is_from": "the Materials Project"}, {"formula": "Cu", "share_of_atoms": 0.25}], "energy_above_that_mixture_meV_per_atom": 40}, "structure": {"cell": {"a": 3.888, "c": 3.43}, "sites": [["V", "1a", 0, 0, 0], ["Rh", "2e", 0, 0.5, 0.5], ["Cu", "1c", 0.5, 0.5, 0]], "relaxed_in": "r²SCAN", "before_relaxation": {"source": "a calculated one from the Alexandria database", "space_group": "P4/mmm", "cell": {"a": 3.922, "c": 3.48}, "sites": [["V", "1a", 0, 0, 0], ["Rh", "2e", 0, 0.5, 0.5], ["Cu", "1c", 0.5, 0.5, 0]]}}, "notes_on_the_results": {"notes": ["The crystal lies 51 meV per atom above another structure of this formula, one from Alexandria in space group Pmmn. That structure has a formation energy of −0.333 eV per atom and 12.9 Å³ per atom, and is listed with 8 atoms in its primitive cell. On its own mesh of k-points, that structure's gap is zero in r²SCAN.", "The VRh₃ in the mixture lies 9 meV per atom below a measured form, which is in space group Pm-3m (COD 1523066).", "The magnetic order is undecided, since the lowest states are too close to rank with confidence. DFT often gives a metal weak moments that the real one lacks, so this one's may not be real."]}, "run_times": {"relaxation_and_ground_state": ["The learned potential PET-OMat, first guess at the structure, which DFT may not use (4 atoms): 14 s on 4 vCPUs (AMD EPYC).", "r²SCAN single point, 9 runs: from 7 s (4 atoms, 180 k-points, spin-polarised) to 37 s (8 atoms, 320 k-points, spin-polarised, light settings) on 4 vCPUs (Intel Xeon), summing to 1.9 min.", "r²SCAN single point (8 atoms, 2,000 k-points, spin-polarised): 26 s on 16 vCPUs (Intel Xeon).", "r²SCAN relaxation (4 atoms, 686 k-points, spin-polarised, 6 steps): 33 s on 4 vCPUs (Intel Xeon).", "r²SCAN relaxation, 3 runs (spin-polarised): from 14 s (4 atoms, 4,056 k-points, 4 steps) to 30 s (8 atoms, 2,000 k-points, 6 steps) on 16 vCPUs (Intel Xeon), summing to 61 s.", "r²SCAN single point, 5 runs (spin-polarised, light settings): from 35 s (8 atoms, 294 k-points) to 1.9 min (16 atoms, 196 k-points) on 4 vCPUs (Intel Xeon), summing to 6.0 min.", "r²SCAN single point (16 atoms, 150 k-points, spin-polarised, light settings): 34 s on 16 vCPUs (Intel Xeon).", "r²SCAN single point with band energies (4 atoms, 4,000 k-points, bands at 356 k-points, spin-polarised): 13 s on 16 vCPUs (Intel Xeon).", "Together these used 70 vCPU-minutes."]}}